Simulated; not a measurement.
{"formula": "Na2Tl", "space_group": "C222_1", "property": "relaxed structure and formation energy", "method": {"name": "r²SCAN", "program": "our DFT code", "known_error": "On alloys and other crystals with few anions or none in our tests, it missed measured formation enthalpies by 0.05 eV per atom and volumes by 1.5% on average. Its competing phases and elements may have used any of our builds. Put on one zero, their energies agreed within 0.13 meV per atom in nine of ten, but about one magnetic run in fifty ended in another state."}, "notes": ["A learned potential took the relaxation's first steps, and DFT finished it. No distortion of lower symmetry was looked for, except any that an order of spins or orbitals brings, so the crystal may be unstable against one.", "The values with spin–orbit coupling rest on a further run, with no atom moved. All the others leave it out. In our tests on six compounds, our DFT code and VASP differed by 0.01 eV per atom on average in the coupling's effect on the formation energy.", "The hull is built from a list of measured and predicted phases of these elements, in the same method. Most of those were relaxed by a learned potential and then loosely by DFT, which in a few left the potential's cell as it was.", "Without spin–orbit coupling, which lowers free atoms of Tl, Pb, Bi and Po, the cohesive energy is too high.", "The states at the Fermi level are averaged over about 0.1 eV.", "A label such as Na1 counts that element's sites, in the structure's order.", "The formation energy is relative to bcc Na and hcp Tl."], "caution": "Some of these results are doubtful; see the notes after them.", "values": {"formation_energy_eV_per_atom": -0.142, "energy_above_hull_meV_per_atom": 0, "cohesive_energy_eV_per_atom": 1.55, "band_gap_eV": 0.0, "states_at_fermi_level_per_eV_per_atom": 0.14, "unenhanced_sommerfeld_coefficient_mJ_per_K2_per_mol_of_atoms": 0.32, "density_g_per_cm3": 4.66, "volume_Å3_per_atom": 29.71, "magnetic_order": "none", "formation_energy_with_spin_orbit_eV_per_atom": -0.17, "band_gap_with_spin_orbit_eV": 0.0, "states_at_fermi_level_with_spin_orbit_per_eV_per_atom": 0.16, "dimensions_of_bonding": 3, "is_polar": false, "nearest_neighbours_Å": {"Na–Tl": 3.16, "Tl–Tl": 3.19, "Na–Na": 3.28}, "neighbours": {"Na1": "6 Na (2 at 3.28, 2 at 3.52 and 2 at 3.58 Å) and 6 Tl (2 at 3.32, 2 at 3.37 and 2 at 3.60 Å)", "Na2": "4 Tl (2 at 3.29 and 2 at 3.39 Å) and 8 Na (6 at 3.38 to 3.54 and 2 at 4.04 Å)", "Na3": "3 Tl (1 at 3.29, 1 at 3.33 and 1 at 3.43 Å) and 10 Na at 3.52 to 4.20 Å [1 more Tl at 4.15 Å]", "Na4": "5 Tl at 3.34 to 3.72 Å and 9 Na at 3.38 to 4.15 Å", "Na5": "4 Tl at 3.16 to 3.27 Å and 8 Na (7 at 3.28 to 3.60 and 1 at 4.15 Å) [distorted icosahedron]", "Tl1": "9 Na at 3.16 to 3.60 Å and 3 Tl (1 at 3.19, 1 at 3.21 and 1 at 3.32 Å) [icosahedron]", "Tl2": "3 Tl (1 at 3.19, 1 at 3.22 and 1 at 3.32 Å) and 8 Na at 3.20 to 3.72 Å"}, "lowest_mixture_of_other_formulas": [{"formula": "Na8Tl3", "space_group": "C2/m", "share_of_atoms": 0.524, "formation_energy_eV_per_atom": -0.106, "structure_is_from": "Alexandria"}, {"formula": "Na3Tl2", "space_group": "C2/m", "share_of_atoms": 0.476, "formation_energy_eV_per_atom": -0.148, "structure_is_by_analogy": true}], "energy_above_that_mixture_meV_per_atom": -16}, "measured": ["Measured at an unlisted temperature: a = 8.880 Å, b = 13.935 Å and c = 11.693 Å (Hansen and Smith, Acta Crystallographica 22, 836, 1967; COD 2310211). The relaxed volume is 1.4% smaller. In the measured cell, the relaxed fractional coordinates put every atom within 0.10 Å of its measured place.", "Measured: volume 30.14 Å³/atom (diffraction)."], "structure": {"cell": {"a": 8.842, "b": 13.895, "c": 11.608}, "sites": [["Na", "4a", 0.0933, 0, 0], ["Na", "4b", 0, 0.5689, 0.25], ["Na", "8c", 0.0876, 0.3654, 0.4174], ["Na", "8c", 0.1995, 0.2038, 0.1707], ["Na", "8c", 0.2196, 0.1225, 0.4585], ["Tl", "8c", 0.0492, 0.2161, 0.8833], ["Tl", "8c", 0.1784, 0.0483, 0.7233]], "relaxed_in": "r²SCAN", "before_relaxation": {"source": "a measured one from the Crystallography Open Database", "space_group": "C222_1", "cell": {"a": 8.88, "b": 13.935, "c": 11.693}, "sites": [["Na", "4a", 0.092, 0, 0], ["Na", "4b", 0, 0.567, 0.25], ["Na", "8c", 0.095, 0.37, 0.416], ["Na", "8c", 0.194, 0.203, 0.171], ["Na", "8c", 0.222, 0.126, 0.457], ["Tl", "8c", 0.0484, 0.2155, 0.882], ["Tl", "8c", 0.1776, 0.0498, 0.723]]}}, "notes_on_the_results": {"notes": ["Another structure of this formula, one built by analogy with a form of Na₈Tl₃Sn, in space group Cmcm, lies 14 meV per atom above the crystal.", "Not all of this formula's structures in our list were calculated, and another may lie nearer to the crystal in energy than the one that is 14 meV per atom higher.", "The relaxed crystal is itself among the listed phases, one from the Materials Project, and the Materials Project or the COD lists a sample in its space group.", "No moments survive from a start with parallel spins.", "It has no gap, as the valence and conduction bands overlap, by at least 0.49 eV.", "With spin–orbit coupling it has no gap, as the valence and conduction bands overlap by at least 0.51 eV. Without it there is none, as they overlap by at least 0.49 eV. The two overlaps come from different k-points, so a change in them needn't all be the coupling's."]}, "run_times": {"relaxation_and_ground_state": ["The learned potential PET-MAD, first guess at the structure, which DFT may not use (24 atoms): 11 s on 4 vCPUs (AMD EPYC).", "Our DFT code, r²SCAN single point, 2 runs (24 atoms): 26 s (48 k-points, light settings) and 62 s (16 k-points, spin-polarised) on 4 vCPUs (AMD EPYC).", "Our DFT code, r²SCAN single point, 2 runs (24 atoms): 20 s (144 k-points) and 22 s (48 k-points, spin-polarised, light settings) on 16 vCPUs (AMD EPYC).", "Our DFT code, r²SCAN relaxation (24 atoms, 60 k-points, 5 steps): 19 s on 16 vCPUs (AMD EPYC).", "Our DFT code, r²SCAN single point with band energies, 2 runs (24 atoms, 60 k-points): 18 s (bands at 12 k-points) and 44 s (bands at 79 k-points) on 16 vCPUs (AMD EPYC).", "Our DFT code, r²SCAN single point with density of states (24 atoms, 32 k-points, 256-point k-mesh for the density of states): 28 s on 16 vCPUs (AMD EPYC).", "Our DFT code, r²SCAN+SOC single point with density of states (24 atoms, 32 k-points, 256-point k-mesh for the density of states): 92 s on 16 vCPUs (AMD EPYC).", "Our DFT code, r²SCAN+SOC single point with band energies (24 atoms, 32 k-points, bands at 12 k-points): 48 s on 16 vCPUs (Intel Xeon).", "Together these used 84 vCPU-minutes."]}}